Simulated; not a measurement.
{"formula": "Sr3Ni2CmO8", "space_group": "Amm2", "property": "relaxed structure and formation energy", "method": {"name": "r²SCAN+U (U = 2.4 eV on Ni)", "program": "dft", "known_error": "On oxides and halides with a U in our tests, it missed measured formation enthalpies by 0.03 eV per atom and volumes by 1% on average."}, "notes": ["DFT took every step of the relaxation. No distortion of lower symmetry was looked for, except any that an order of spins or orbitals brings, so the crystal may be unstable against one.", "The values with spin–orbit coupling rest on a further run, with no atom moved and the spins started along c. All the others leave it out. With Pa to Cm we haven't tested the coupling's effect on the formation energy against measurement, and it can differ much between functionals and between programs.", "The hull is built from a list of measured and predicted phases of these elements, in the same method. Most of those were relaxed by a learned potential and then loosely by DFT, which in a few left the potential's cell as it was.", "The energies of the metals with a U, and of O₂, F₂ and Cl₂, each have a shift that is fitted to measured formation enthalpies.", "The density takes Cm's mass number as 247.", "The states at the Fermi level are averaged over about 0.1 eV.", "A label such as Sr1 counts that element's sites, in the structure's order.", "Our list of phases has no other structure of this formula, so none was compared.", "Nearly all the compounds of Cm from which the hull is built are copies of like elements' compounds, so a missing competing phase is likelier than usual.", "Curium has no stable isotope, so this crystal is radioactive.", "r²SCAN+U can choose the wrong magnetic order, or give one to a crystal that really has none."], "caution": "Some of these results are doubtful; see the notes after them.", "structure": {"cell": {"a": 5.385, "b": 5.386, "c": 12.182}, "sites": [["Sr", "2a", 0, 0, 0], ["Sr", "2a", 0, 0, 0.2827], ["Sr", "2b", 0.5, 0, 0.4957], ["Ni", "2a", 0, 0, 0.6386], ["Ni", "2b", 0.5, 0, 0.1363], ["Cm", "2b", 0.5, 0, 0.7749], ["O", "2a", 0, 0, 0.4829], ["O", "2a", 0, 0, 0.7988], ["O", "2b", 0.5, 0, 0.2956], ["O", "2b", 0.5, 0, 0.9708], ["O", "8f", 0.257, 0.2425, 0.6448]], "relaxed_in": "r²SCAN+U (U = 2.4 eV on Ni)", "before_relaxation": {"source": "a guess, made by putting other elements into another crystal's structure, with its cell estimated from like compounds, by learned potentials and a fit to DFT's volumes", "space_group": "Amm2", "cell": {"a": 5.355, "b": 5.356, "c": 12.123}, "sites": [["Sr", "2a", 0, 0, 0], ["Sr", "2a", 0, 0, 0.284], ["Sr", "2b", 0.5, 0, 0.4958], ["Ni", "2a", 0, 0, 0.6392], ["Ni", "2b", 0.5, 0, 0.1369], ["Cm", "2b", 0.5, 0, 0.7749], ["O", "2a", 0, 0, 0.4843], ["O", "2a", 0, 0, 0.7992], ["O", "2b", 0.5, 0, 0.2952], ["O", "2b", 0.5, 0, 0.9711], ["O", "8f", 0.2585, 0.2414, 0.6467]]}}, "values": {"formation_energy_eV_per_atom": -2.399, "energy_above_hull_meV_per_atom": 13, "band_gap_eV": 0.0, "states_at_fermi_level_per_eV_per_atom": 0.11, "unenhanced_sommerfeld_coefficient_mJ_per_K2_per_mol_of_atoms": 0.25, "density_g_per_cm3": 7.1, "volume_Å3_per_atom": 12.62, "magnetic_order": "ferromagnetic", "kind_of_order_is_decided_in_this_method": true, "net_moment_μB_per_formula_unit": 8.0, "formation_energy_with_spin_orbit_eV_per_atom": -2.395, "band_gap_with_spin_orbit_eV": 0.0, "states_at_fermi_level_with_spin_orbit_per_eV_per_atom": 0.23, "dimensions_of_bonding": 3, "is_polar": true, "nearest_neighbours_Å": {"Ni–O": 1.9, "Cm–O": 2.39, "Sr–O": 2.44}, "neighbours": {"Sr1 and Sr3": "9 O at 2.44 to 2.72 Å", "Sr2": "9 O (1 at 2.44, 4 at 2.58 and 4 at 2.70 Å)", "Ni1 and Ni2": "6 O at 1.90 to 2.02 Å [NiO₆ octahedron, angles 87 to 93°]", "Cm": "9 O at 2.39 to 2.71 Å", "O1": "1 Ni at 1.90 Å and 5 Sr (1 at 2.44 and 4 at 2.70 Å)", "O2 and O3": "1 Ni at 1.94 to 1.95 Å, 3 Sr at 2.44 to 2.70 Å and 2 Cm at 2.70 to 2.71 Å", "O4": "1 Ni at 2.02 Å, 1 Cm at 2.39 Å and 4 Sr (2 at 2.71 and 2 at 2.72 Å)", "O5": "2 Ni at 1.90 and 1.91 Å (174° apart), 1 Cm at 2.44 Å and 3 Sr (1 at 2.58, 1 at 2.59 and 1 at 2.64 Å)"}, "shortest_distances_of_other_pairs_Å": {"Sr–Ni": 3.16, "Ni–Cm": 3.16, "Sr–Cm": 3.4, "Sr–Sr": 3.44, "Ni–Ni": 3.81}, "lowest_mixture_of_other_formulas": [{"formula": "Sr4Ni3O9", "space_group": "P321", "share_of_atoms": 0.571, "formation_energy_eV_per_atom": -2.105, "structure_is_from": "the Materials Project"}, {"formula": "SrCmO3", "space_group": "Pnma", "share_of_atoms": 0.357, "formation_energy_eV_per_atom": -3.138, "structure_is_by_analogy": true}, {"formula": "NiO", "space_group": "Fm-3m", "share_of_atoms": 0.071, "formation_energy_eV_per_atom": -1.234, "structure_is_from": "the Materials Project"}], "energy_above_that_mixture_meV_per_atom": 13}, "notes_on_the_results": {"notes": ["Through its 9 O, Sr1 shares faces with 5 Sr and 4 Ni, edges with 2 Sr and 2 Cm, and corners with 4 Sr, 1 Ni and 4 Cm. Through its 9 O, Sr2 shares faces with 1 Sr, 4 Ni and 4 Cm, edges with 4 Sr, and corners with 8 Sr and 1 Ni. Through its 9 O, Sr3 shares faces with 4 Sr, 4 Ni and 1 Cm, edges with 2 Sr and 2 Cm, and corners with 8 Sr and 1 Ni. Through its 6 O, Ni1 shares faces with 6 Sr and 2 Cm, and corners with 2 Sr and 4 Ni (Ni–O–Ni 174°). Through its 6 O, Ni2 shares faces with 6 Sr and 2 Cm, and corners with 1 Sr, 4 Ni (Ni–O–Ni 174°) and 1 Cm. Through its 9 O, Cm shares faces with 5 Sr and 4 Ni, edges with 4 Sr, and corners with 4 Sr, 1 Ni and 4 Cm.", "The formation energy is relative to fcc Sr (ferromagnetic in r²SCAN, unlike the real metal; the moments lower that metal by about 8 meV per Sr atom), Ni's fitted energy, antiferromagnetic distorted double hcp Cm and O₂'s fitted energy.", "The relaxed crystal is itself among the listed phases, one built by analogy with a form of Sr₃LaNi₂O₈.", "Occupations of the d shells' natural orbitals, out of 1 for each spin, with U = 2.4 eV on Ni: Ni1, majority 1.00 × 3, 0.81, 0.70 and minority 1.00 × 3, 0.37, 0.27; Ni2, majority 1.00 × 3, 0.83, 0.76 and minority 1.00 × 3, 0.32, 0.26.", "The electrons with a U may settle in several states, and this is the lowest that a search found in this cell.", "The crystal comes out as a metal with its U, which suits insulators: a U favours moments, and an order of charges or orbitals that would open a gap can be missed."]}, "run_times": {"relaxation_and_ground_state": ["r²SCAN+U single point, 25 runs (14 atoms, spin-polarised): from 45 s (36 k-points, light settings) to 1.9 min (48 k-points) on 4 vCPUs (Intel Xeon), summing to 35 min.", "r²SCAN+U single point, 20 runs (spin-polarised): from 28 s (28 atoms, 72 k-points, light settings) to 8.3 min (28 atoms, 256 k-points) on 16 vCPUs (Intel Xeon), summing to 34 min.", "r²SCAN+U search for the lowest filling of the orbitals, 3 runs (14 atoms, 3×3×3 k-mesh, spin-polarised, light settings): 38 s to 3.7 min each on 4 vCPUs (Intel Xeon), summing to 6.6 min.", "r²SCAN+U relaxation, 3 runs (spin-polarised): from 2.1 min (14 atoms, 200 k-points, 6 steps) to 20 min (28 atoms, 120 k-points, 7 steps) on 16 vCPUs (Intel Xeon), summing to 41 min.", "r²SCAN+U single point with band energies, 2 runs (14 atoms, 512 k-points, spin-polarised): 2.2 min (bands at 10 k-points) and 4.2 min (bands at 211 k-points) on 16 vCPUs (Intel Xeon).", "r²SCAN+U single point with density of states (14 atoms, 162 k-points, 1,296-point k-mesh for the density of states, spin-polarised): 83 s on 16 vCPUs (Intel Xeon).", "r²SCAN+U+SOC single point with density of states (14 atoms, 162 k-points, 1,296-point k-mesh for the density of states): 8.4 min on 16 vCPUs (Intel Xeon).", "Together these used 27 vCPU-hours."]}}